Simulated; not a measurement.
{"material": "amorphous Zr₀.₉Be₀.₁O₁.₉ on GaN", "family": "amorphous insulators on GaN and silicon carbide", "design": {"channel": "GaN", "host": "Zr", "guest": "Be", "share": 0.1, "nitrogen": 0}, "what": "one periodic stack of amorphous Zr₀.₉Be₀.₁O₁.₉ and GaN(0001), with two interfaces", "formula": "Be4Ga120Zr33H18N120O79", "method": "Quenched from the melt with the learned potential PET-MAD, and partly relaxed in r²SCAN with the channel's inner planes held. The barriers use this stack's line-up, HSE06 edges for the channel, and dielectric-dependent PBE0 edges for the vibrating glass. The channel is two mirrored halves, whose backs are capped with hydrogen and face each other across a gap.", "check_against_measurements": {"summary": "Barriers for holes were compared with 18 photoemission values from three groups, mostly of simple oxides on GaN. A change of insulator within one group's values was 0.63 eV off, against 1.03 eV for predicting no change, but among the metal oxides alone it was hardly better than predicting no change. Barriers for electrons failed the same check (1.6 eV off, no better than no change), and oxynitrides, the interface's own dipole and the other properties are unchecked.", "properties": {"barrier for holes": {"bar": "missed, with an error in a change of 0.63 eV, where 0.5 was allowed and predicting no change gives 1.03", "least_change_taken_as_resolved": "0.65 eV"}}, "failed": {"barrier for electrons": "an error in a change of 1.63 eV, against a bar of 0.50 and 1.60 for predicting no change"}}, "known_limit": "Against 12 measured cases on GaN and SiC, ten of this method's conduction edges were within about 0.8 eV, as often high as low. MgO's was about 3 eV too low, and that of an oxide of Al and Ti 1.5 eV too high. So a change in the barrier for electrons between insulators was no better than predicting none.", "caveats": ["By our own rule, a cell is partly crystallised if its cations' strongest Bragg peak is over half a perfect crystal's. Glassy ones have 0.15 to 0.4 of it, and some lie between.", "The hybrid's gaps of these glasses can miss those of real films by about 2 eV either way. Silica's is 9.9 eV against a measured 8.9 (Afanas'ev and Stesmans, 2000), and MgO's barriers on GaN are 2.3 eV for holes and 0.1 for electrons, against a measured 1.2 and 2.8 (Supardan and colleagues, 2019)."], "against_photoemission": "This very pair wasn't compared. In the check's ZrO₂ on GaN, the insulator's conduction edge over the channel's valence edge is 0.32 eV below one group's measured value, and the barrier for holes is 0.75 eV above one group's measured value. This design may miss by another amount.", "quench_ps": 13.8, "partly_crystallised": false, "strongest_bragg_peak_of_the_cations": 0.438, "barriers_ev": {"electrons": 1.448, "holes": 1.004}, "r2scan_gap_at_one_k_point_ev": 2.43, "largest_force_left_ev_angstrom": 0.092, "structure_from_learned_potential": {"lattice_angstrom": [[9.567, 5.524, 0.0], [-9.567, 5.524, 0.0], [0.0, 0.0, 44.505]], "sites_fractional": [["Ga", 0.0106, 0.5083, 0.6344], ["Ga", 0.1735, 0.8363, 0.6269], ["Ga", 0.0083, 0.0019, 0.6298], ["Ga", 0.1696, 0.3352, 0.6322], ["Ga", 0.3373, 0.6635, 0.6286], ["Ga", 0.342, 0.1709, 0.6322], ["Ga", 0.5086, 0.5025, 0.6311], ["Ga", 0.6756, 0.8332, 0.6281], ["Ga", 0.507, 0.0017, 0.6294], ["Ga", 0.6722, 0.3335, 0.6313], ["Ga", 0.8425, 0.6699, 0.6309], ["Ga", 0.8387, 0.1684, 0.6296], ["N", 0.1727, 0.6675, 0.6153], ["N", 0.3423, 0.0056, 0.616], ["N", 0.1751, 0.1715, 0.6168], ["N", 0.3385, 0.4964, 0.6163], ["N", 0.5057, 0.8332, 0.6158], ["N", 0.5063, 0.3343, 0.6165], ["N", 0.6745, 0.666, 0.6154], ["N", 0.8409, 0.0026, 0.6157], ["N", 0.6724, 0.1684, 0.6157], ["N", 0.8405, 0.5008, 0.618], ["N", 0.0043, 0.8357, 0.6146], ["N", 0.0046, 0.3394, 0.6172], ["Ga", 0.1665, 0.6655, 0.5718], ["Ga", 0.3349, 0.0018, 0.572], ["Ga", 0.1684, 0.1679, 0.5727], ["Ga", 0.3339, 0.4985, 0.5724], ["Ga", 0.5004, 0.8333, 0.5718], ["Ga", 0.5006, 0.3331, 0.5726], ["Ga", 0.6676, 0.6657, 0.5719], ["Ga", 0.8347, 0.0007, 0.5718], ["Ga", 0.6675, 0.1673, 0.572], ["Ga", 0.8348, 0.5, 0.5732], ["Ga", 0.9995, 0.8335, 0.5715], ["Ga", 0.0011, 0.3352, 0.573], ["N", 0.0, 0.5, 0.5577], ["N", 0.1667, 0.8333, 0.5577], ["N", 0.0, 0.0, 0.5577], ["N", 0.1667, 0.3333, 0.5577], ["N", 0.3333, 0.6667, 0.5577], ["N", 0.3333, 0.1667, 0.5577], ["N", 0.5, 0.5, 0.5577], ["N", 0.6667, 0.8333, 0.5577], ["N", 0.5, 0.0, 0.5577], ["N", 0.6667, 0.3333, 0.5577], ["N", 0.8333, 0.6667, 0.5577], ["N", 0.8333, 0.1667, 0.5577], ["Ga", 0.0, 0.5, 0.5137], ["Ga", 0.1667, 0.8333, 0.5137], ["Ga", 0.0, 0.0, 0.5137], ["Ga", 0.1667, 0.3333, 0.5137], ["Ga", 0.3333, 0.6667, 0.5137], ["Ga", 0.3333, 0.1667, 0.5137], ["Ga", 0.5, 0.5, 0.5137], ["Ga", 0.6667, 0.8333, 0.5137], ["Ga", 0.5, 0.0, 0.5137], ["Ga", 0.6667, 0.3333, 0.5137], ["Ga", 0.8333, 0.6667, 0.5137], ["Ga", 0.8333, 0.1667, 0.5137], ["N", 0.1667, 0.6667, 0.4993], ["N", 0.3333, 1.0, 0.4993], ["N", 0.1667, 0.1667, 0.4993], ["N", 0.3333, 0.5, 0.4993], ["N", 0.5, 0.8333, 0.4993], ["N", 0.5, 0.3333, 0.4993], ["N", 0.6667, 0.6667, 0.4993], ["N", 0.8333, 1.0, 0.4993], ["N", 0.6667, 0.1667, 0.4993], ["N", 0.8333, 0.5, 0.4993], ["N", 0.0, 0.8333, 0.4993], ["N", 1.0, 0.3333, 0.4993], ["Ga", 0.1667, 0.6667, 0.4554], ["Ga", 0.3333, 1.0, 0.4554], ["Ga", 0.1667, 0.1667, 0.4554], ["Ga", 0.3333, 0.5, 0.4554], ["Ga", 0.5, 0.8333, 0.4554], ["Ga", 0.5, 0.3333, 0.4554], ["Ga", 0.6667, 0.6667, 0.4554], ["Ga", 0.8333, 1.0, 0.4554], ["Ga", 0.6667, 0.1667, 0.4554], ["Ga", 0.8333, 0.5, 0.4554], ["Ga", 0.0, 0.8333, 0.4554], ["Ga", 1.0, 0.3333, 0.4554], ["N", 0.0, 0.5, 0.441], ["N", 0.1667, 0.8333, 0.441], ["N", 0.0, 0.0, 0.441], ["N", 0.1667, 0.3333, 0.441], ["N", 0.3333, 0.6667, 0.441], ["N", 0.3333, 0.1667, 0.441], ["N", 0.5, 0.5, 0.441], ["N", 0.6667, 0.8333, 0.441], ["N", 0.5, 0.0, 0.441], ["N", 0.6667, 0.3333, 0.441], ["N", 0.8333, 0.6667, 0.441], ["N", 0.8333, 0.1667, 0.441], ["Ga", 0.0, 0.5, 0.397], ["Ga", 0.1667, 0.8333, 0.397], ["Ga", 0.0, 0.0, 0.397], ["Ga", 0.1667, 0.3333, 0.397], ["Ga", 0.3333, 0.6667, 0.397], ["Ga", 0.3333, 0.1667, 0.397], ["Ga", 0.5, 0.5, 0.397], ["Ga", 0.6667, 0.8333, 0.397], ["Ga", 0.5, 0.0, 0.397], ["Ga", 0.6667, 0.3333, 0.397], ["Ga", 0.8333, 0.6667, 0.397], ["Ga", 0.8333, 0.1667, 0.397], ["N", 0.1667, 0.6667, 0.3826], ["N", 0.3333, 1.0, 0.3826], ["N", 0.1667, 0.1667, 0.3826], ["N", 0.3333, 0.5, 0.3826], ["N", 0.5, 0.8333, 0.3826], ["N", 0.5, 0.3333, 0.3826], ["N", 0.6667, 0.6667, 0.3826], ["N", 0.8333, 1.0, 0.3826], ["N", 0.6667, 0.1667, 0.3826], ["N", 0.8333, 0.5, 0.3826], ["N", 0.0, 0.8333, 0.3826], ["N", 1.0, 0.3333, 0.3826], ["H", 0.3333, 1.0, 0.3597], ["H", 0.1667, 0.1667, 0.3597], ["H", 0.3333, 0.5, 0.3597], ["H", 0.5, 0.8333, 0.3597], ["H", 0.6667, 0.6667, 0.3597], ["H", 0.6667, 0.1667, 0.3597], ["H", 0.8333, 0.5, 0.3597], ["H", 0.0, 0.8333, 0.3597], ["H", 1.0, 0.3333, 0.3597], ["Ga", 0.0007, 0.4979, 0.0012], ["Ga", 0.1638, 0.8314, 0.0002], ["Ga", 0.9962, 0.0011, 0.0006], ["Ga", 0.1623, 0.3331, 0.9998], ["Ga", 0.3359, 0.6681, 0.9988], ["Ga", 0.3215, 0.1586, 0.9992], ["Ga", 0.494, 0.4943, 0.0002], ["Ga", 0.6634, 0.8297, 0.9995], ["Ga", 0.4998, 0.0081, 0.0019], ["Ga", 0.663, 0.3363, 0.0001], ["Ga", 0.8343, 0.667, 0.9999], ["Ga", 0.8312, 0.1655, 0.9998], ["N", 0.169, 0.6673, 0.0138], ["N", 0.3274, 0.9981, 0.0153], ["N", 0.1613, 0.1667, 0.015], ["N", 0.3316, 0.5014, 0.014], ["N", 0.5005, 0.8373, 0.0136], ["N", 0.4917, 0.3265, 0.0136], ["N", 0.6629, 0.6625, 0.0135], ["N", 0.8278, 0.9959, 0.0146], ["N", 0.6684, 0.1728, 0.0145], ["N", 0.8316, 0.4987, 0.0149], ["N", 0.9994, 0.8348, 0.0143], ["N", 0.9968, 0.33, 0.0149], ["Ga", 0.1675, 0.6671, 0.0581], ["Ga", 0.3321, 0.0, 0.0586], ["Ga", 0.1662, 0.1668, 0.0583], ["Ga", 0.333, 0.5003, 0.0581], ["Ga", 0.5003, 0.8337, 0.058], ["Ga", 0.4987, 0.3319, 0.058], ["Ga", 0.6665, 0.6662, 0.0579], ["Ga", 0.8327, 0.9994, 0.0582], ["Ga", 0.6677, 0.1681, 0.0584], ["Ga", 0.833, 0.4997, 0.0583], ["Ga", 0.0002, 0.8337, 0.0582], ["Ga", 0.9997, 0.3325, 0.0584], ["N", 0.0, 0.5, 0.0727], ["N", 0.1667, 0.8333, 0.0727], ["N", 0.0, 0.0, 0.0727], ["N", 0.1667, 0.3333, 0.0727], ["N", 0.3333, 0.6667, 0.0727], ["N", 0.3333, 0.1667, 0.0727], ["N", 0.5, 0.5, 0.0727], ["N", 0.6667, 0.8333, 0.0727], ["N", 0.5, 0.0, 0.0727], ["N", 0.6667, 0.3333, 0.0727], ["N", 0.8333, 0.6667, 0.0727], ["N", 0.8333, 0.1667, 0.0727], ["Ga", 0.0, 0.5, 0.1167], ["Ga", 0.1667, 0.8333, 0.1167], ["Ga", 0.0, 0.0, 0.1167], ["Ga", 0.1667, 0.3333, 0.1167], ["Ga", 0.3333, 0.6667, 0.1167], ["Ga", 0.3333, 0.1667, 0.1167], ["Ga", 0.5, 0.5, 0.1167], ["Ga", 0.6667, 0.8333, 0.1167], ["Ga", 0.5, 0.0, 0.1167], ["Ga", 0.6667, 0.3333, 0.1167], ["Ga", 0.8333, 0.6667, 0.1167], ["Ga", 0.8333, 0.1667, 0.1167], ["N", 0.1667, 0.6667, 0.1311], ["N", 0.3333, 1.0, 0.1311], ["N", 0.1667, 0.1667, 0.1311], ["N", 0.3333, 0.5, 0.1311], ["N", 0.5, 0.8333, 0.1311], ["N", 0.5, 0.3333, 0.1311], ["N", 0.6667, 0.6667, 0.1311], ["N", 0.8333, 1.0, 0.1311], ["N", 0.6667, 0.1667, 0.1311], ["N", 0.8333, 0.5, 0.1311], ["N", 0.0, 0.8333, 0.1311], ["N", 1.0, 0.3333, 0.1311], ["Ga", 0.1667, 0.6667, 0.1751], ["Ga", 0.3333, 1.0, 0.1751], ["Ga", 0.1667, 0.1667, 0.1751], ["Ga", 0.3333, 0.5, 0.1751], ["Ga", 0.5, 0.8333, 0.1751], ["Ga", 0.5, 0.3333, 0.1751], ["Ga", 0.6667, 0.6667, 0.1751], ["Ga", 0.8333, 1.0, 0.1751], ["Ga", 0.6667, 0.1667, 0.1751], ["Ga", 0.8333, 0.5, 0.1751], ["Ga", 0.0, 0.8333, 0.1751], ["Ga", 1.0, 0.3333, 0.1751], ["N", 0.0, 0.5, 0.1895], ["N", 0.1667, 0.8333, 0.1895], ["N", 0.0, 0.0, 0.1895], ["N", 0.1667, 0.3333, 0.1895], ["N", 0.3333, 0.6667, 0.1895], ["N", 0.3333, 0.1667, 0.1895], ["N", 0.5, 0.5, 0.1895], ["N", 0.6667, 0.8333, 0.1895], ["N", 0.5, 0.0, 0.1895], ["N", 0.6667, 0.3333, 0.1895], ["N", 0.8333, 0.6667, 0.1895], ["N", 0.8333, 0.1667, 0.1895], ["Ga", 0.0, 0.5, 0.2334], ["Ga", 0.1667, 0.8333, 0.2334], ["Ga", 0.0, 0.0, 0.2334], ["Ga", 0.1667, 0.3333, 0.2334], ["Ga", 0.3333, 0.6667, 0.2334], ["Ga", 0.3333, 0.1667, 0.2334], ["Ga", 0.5, 0.5, 0.2334], ["Ga", 0.6667, 0.8333, 0.2334], ["Ga", 0.5, 0.0, 0.2334], ["Ga", 0.6667, 0.3333, 0.2334], ["Ga", 0.8333, 0.6667, 0.2334], ["Ga", 0.8333, 0.1667, 0.2334], ["N", 0.1667, 0.6667, 0.2478], ["N", 0.3333, 1.0, 0.2478], ["N", 0.1667, 0.1667, 0.2478], ["N", 0.3333, 0.5, 0.2478], ["N", 0.5, 0.8333, 0.2478], ["N", 0.5, 0.3333, 0.2478], ["N", 0.6667, 0.6667, 0.2478], ["N", 0.8333, 1.0, 0.2478], ["N", 0.6667, 0.1667, 0.2478], ["N", 0.8333, 0.5, 0.2478], ["N", 0.0, 0.8333, 0.2478], ["N", 1.0, 0.3333, 0.2478], ["H", 0.3333, 1.0, 0.2707], ["H", 0.1667, 0.1667, 0.2707], ["H", 0.3333, 0.5, 0.2707], ["H", 0.5, 0.8333, 0.2707], ["H", 0.6667, 0.6667, 0.2707], ["H", 0.6667, 0.1667, 0.2707], ["H", 0.8333, 0.5, 0.2707], ["H", 0.0, 0.8333, 0.2707], ["H", 1.0, 0.3333, 0.2707], ["O", 0.6475, 0.8303, 0.7809], ["O", 0.9382, 0.6854, 0.8455], ["O", 0.0931, 0.5533, 0.7389], ["Zr", 0.113, 0.7017, 0.8704], ["Be", 0.8101, 0.2335, 0.8144], ["Zr", 0.5052, 0.4268, 0.8739], ["O", 0.844, 0.1943, 0.7285], ["O", 0.7343, 0.5468, 0.8074], ["Zr", 0.4332, 0.1242, 0.7638], ["O", 0.0477, 0.559, 0.6757], ["O", 0.931, 0.6193, 0.9], ["O", 0.1168, 0.8051, 0.7834], ["Zr", 0.6501, 0.4441, 0.7681], ["Zr", 0.9912, 0.0556, 0.8676], ["O", 0.8988, 0.8792, 0.9069], ["O", 0.3302, 0.4798, 0.7336], ["O", 0.6585, 0.306, 0.6731], ["Zr", 0.8172, 0.3691, 0.8672], ["O", 0.5697, 0.2682, 0.7905], ["O", 0.2698, 0.1417, 0.9585], ["O", 0.3336, 0.0249, 0.9148], ["O", 0.5263, 0.1197, 0.8764], ["O", 0.5314, 0.994, 0.6711], ["O", 0.5942, 0.6252, 0.8517], ["Zr", 0.1309, 0.4386, 0.8329], ["O", 0.8017, 0.1706, 0.7838], ["O", 0.6615, 0.8111, 0.9564], ["Be", 0.5792, 0.4412, 0.9382], ["Zr", 0.7577, 0.7347, 0.7018], ["Zr", 0.19, 0.5169, 0.703], ["O", 0.54, 0.5005, 0.6717], ["O", 0.0318, 0.0214, 0.6712], ["O", 0.3145, 0.6823, 0.7784], ["Zr", 0.2788, 0.2984, 0.9319], ["O", 0.1724, 0.3414, 0.9589], ["O", 0.4834, 0.0467, 0.9625], ["Zr", 0.3067, 0.0552, 0.8693], ["Zr", 0.3517, 0.7946, 0.8162], ["Zr", 0.5093, 0.8172, 0.6927], ["O", 0.3419, 0.7257, 0.7215], ["O", 0.8568, 0.6583, 0.9599], ["O", 0.4833, 0.3123, 0.915], ["Zr", 0.0699, 0.9727, 0.7957], ["O", 0.8533, 0.9395, 0.7203], ["Be", 0.032, 0.7022, 0.6846], ["O", 0.1313, 0.3713, 0.7873], ["O", 0.8574, 0.4802, 0.7664], ["O", 0.6074, 0.9726, 0.726], ["O", 0.3771, 0.2531, 0.855], ["O", 0.8173, 0.0549, 0.8908], ["O", 0.3539, 0.1713, 0.6749], ["O", 0.1763, 0.8405, 0.9575], ["O", 0.8354, 0.1576, 0.6714], ["Zr", 0.9889, 0.1521, 0.6987], ["O", 0.3988, 0.9455, 0.7835], ["O", 0.1484, 0.1325, 0.9029], ["O", 0.9787, 0.0666, 0.7752], ["Zr", 0.8089, 0.9852, 0.9347], ["O", 0.162, 0.8413, 0.6674], ["O", 0.1365, 0.6422, 0.8249], ["O", 0.0842, 0.3202, 0.7292], ["O", 0.3338, 0.5946, 0.8419], ["O", 0.7, 0.4596, 0.8661], ["Zr", 0.5041, 0.6494, 0.9277], ["O", 0.6008, 0.2393, 0.7299], ["Zr", 0.9637, 0.3622, 0.7623], ["Zr", 0.8658, 0.5082, 0.9382], ["Zr", 0.6769, 0.1529, 0.7006], ["Zr", 0.5328, 0.358, 0.6996], ["O", 0.922, 0.3975, 0.8152], ["O", 0.1224, 0.0271, 0.8385], ["O", 0.3469, 0.6486, 0.6698], ["O", 0.028, 0.4769, 0.8701], ["Zr", 0.702, 0.7169, 0.8106], ["Zr", 0.2259, 0.2811, 0.7539], ["O", 0.7494, 0.1797, 0.8457], ["O", 0.2545, 0.1259, 0.7785], ["O", 0.5835, 0.7206, 0.7213], ["O", 0.4769, 0.4736, 0.958], ["Zr", 0.3516, 0.8532, 0.9349], ["O", 0.5348, 0.8493, 0.8393], ["O", 0.8762, 0.6901, 0.6724], ["O", 0.6846, 0.5385, 0.7236], ["O", 0.5643, 0.981, 0.9171], ["O", 0.4274, 0.3111, 0.742], ["O", 0.8861, 0.7857, 0.7897], ["O", 0.0042, 0.4924, 0.9604], ["O", 0.6742, 0.8112, 0.6695], ["Zr", 0.6222, 0.9981, 0.8727], ["O", 0.3192, 0.9839, 0.7279], ["O", 0.0677, 0.7816, 0.7175], ["O", 0.6584, 0.3658, 0.9569], ["O", 0.9782, 0.9923, 0.9585], ["O", 0.8338, 0.8641, 0.8473], ["Zr", 0.1882, 0.9942, 0.697], ["O", 0.8143, 0.1319, 0.9593], ["Zr", 0.4567, 0.6508, 0.7572], ["Zr", 0.2156, 0.78, 0.7467], ["Zr", 0.9485, 0.6245, 0.8024], ["O", 0.2613, 0.736, 0.9008], ["O", 0.1489, 0.1317, 0.7219], ["Zr", 0.8124, 0.7037, 0.8791], ["O", 0.7645, 0.3107, 0.9098], ["O", 0.139, 0.3368, 0.6736], ["O", 0.0544, 0.2435, 0.8503], ["O", 0.2903, 0.8889, 0.8474], ["O", 0.3754, 0.697, 0.9566], ["O", 0.6512, 0.5815, 0.9133], ["O", 0.5406, 0.5573, 0.7815], ["Be", 0.4881, 0.6946, 0.8575], ["Zr", 0.5571, 0.1712, 0.9248], ["O", 0.543, 0.7633, 0.8913], ["Zr", 0.7785, 0.0058, 0.7573], ["Zr", 0.1106, 0.9542, 0.9304], ["O", 0.3728, 0.4705, 0.9024], ["O", 0.1137, 0.8818, 0.8875]]}, "structure_after_r2scan": {"lattice_angstrom": [[9.567, 5.524, 0.0], [-9.567, 5.524, 0.0], [0.0, 0.0, 44.505]], "sites_fractional": [["Ga", 0.0083, 0.508, 0.6342], ["Ga", 0.1715, 0.8356, 0.627], ["Ga", 0.006, 0.0012, 0.6298], ["Ga", 0.1676, 0.3345, 0.6323], ["Ga", 0.3353, 0.6626, 0.6286], ["Ga", 0.3398, 0.1699, 0.6322], ["Ga", 0.5063, 0.5012, 0.6309], ["Ga", 0.6736, 0.8323, 0.6283], ["Ga", 0.5053, 0.0007, 0.6294], ["Ga", 0.6703, 0.3327, 0.6313], ["Ga", 0.8402, 0.6694, 0.6307], ["Ga", 0.8371, 0.1679, 0.6297], ["N", 0.1712, 0.6672, 0.6153], ["N", 0.3406, 0.0048, 0.616], ["N", 0.1732, 0.1709, 0.6169], ["N", 0.3366, 0.4958, 0.6163], ["N", 0.5041, 0.8322, 0.6158], ["N", 0.5046, 0.3332, 0.6164], ["N", 0.6725, 0.6654, 0.6155], ["N", 0.8389, 0.0018, 0.6157], ["N", 0.6708, 0.1677, 0.6157], ["N", 0.8386, 0.5004, 0.6179], ["N", 0.0027, 0.8353, 0.6146], ["N", 0.0031, 0.339, 0.6172], ["Ga", 0.1664, 0.6657, 0.5719], ["Ga", 0.3347, 0.0017, 0.5721], ["Ga", 0.1682, 0.168, 0.5728], ["Ga", 0.3336, 0.4984, 0.5724], ["Ga", 0.5003, 0.8332, 0.5719], ["Ga", 0.5004, 0.333, 0.5726], ["Ga", 0.6674, 0.6658, 0.572], ["Ga", 0.8344, 0.0006, 0.5719], ["Ga", 0.6674, 0.1673, 0.5721], ["Ga", 0.8345, 0.5, 0.5732], ["Ga", 0.9994, 0.8335, 0.5715], ["Ga", 0.0009, 0.3352, 0.573], ["N", 0.0, 0.5, 0.5577], ["N", 0.1667, 0.8333, 0.5577], ["N", 0.0, 0.0, 0.5577], ["N", 0.1667, 0.3333, 0.5577], ["N", 0.3333, 0.6667, 0.5577], ["N", 0.3333, 0.1667, 0.5577], ["N", 0.5, 0.5, 0.5577], ["N", 0.6667, 0.8333, 0.5577], ["N", 0.5, 0.0, 0.5577], ["N", 0.6667, 0.3333, 0.5577], ["N", 0.8333, 0.6667, 0.5577], ["N", 0.8333, 0.1667, 0.5577], ["Ga", 0.0, 0.5, 0.5137], ["Ga", 0.1667, 0.8333, 0.5137], ["Ga", 0.0, 0.0, 0.5137], ["Ga", 0.1667, 0.3333, 0.5137], ["Ga", 0.3333, 0.6667, 0.5137], ["Ga", 0.3333, 0.1667, 0.5137], ["Ga", 0.5, 0.5, 0.5137], ["Ga", 0.6667, 0.8333, 0.5137], ["Ga", 0.5, 0.0, 0.5137], ["Ga", 0.6667, 0.3333, 0.5137], ["Ga", 0.8333, 0.6667, 0.5137], ["Ga", 0.8333, 0.1667, 0.5137], ["N", 0.1667, 0.6667, 0.4993], ["N", 0.3333, 1.0, 0.4993], ["N", 0.1667, 0.1667, 0.4993], ["N", 0.3333, 0.5, 0.4993], ["N", 0.5, 0.8333, 0.4993], ["N", 0.5, 0.3333, 0.4993], ["N", 0.6667, 0.6667, 0.4993], ["N", 0.8333, 1.0, 0.4993], ["N", 0.6667, 0.1667, 0.4993], ["N", 0.8333, 0.5, 0.4993], ["N", 0.0, 0.8333, 0.4993], ["N", 1.0, 0.3333, 0.4993], ["Ga", 0.1667, 0.6667, 0.4554], ["Ga", 0.3333, 1.0, 0.4554], ["Ga", 0.1667, 0.1667, 0.4554], ["Ga", 0.3333, 0.5, 0.4554], ["Ga", 0.5, 0.8333, 0.4554], ["Ga", 0.5, 0.3333, 0.4554], ["Ga", 0.6667, 0.6667, 0.4554], ["Ga", 0.8333, 1.0, 0.4554], ["Ga", 0.6667, 0.1667, 0.4554], ["Ga", 0.8333, 0.5, 0.4554], ["Ga", 0.0, 0.8333, 0.4554], ["Ga", 1.0, 0.3333, 0.4554], ["N", 0.0, 0.5, 0.441], ["N", 0.1667, 0.8333, 0.441], ["N", 0.0, 0.0, 0.441], ["N", 0.1667, 0.3333, 0.441], ["N", 0.3333, 0.6667, 0.441], ["N", 0.3333, 0.1667, 0.441], ["N", 0.5, 0.5, 0.441], ["N", 0.6667, 0.8333, 0.441], ["N", 0.5, 0.0, 0.441], ["N", 0.6667, 0.3333, 0.441], ["N", 0.8333, 0.6667, 0.441], ["N", 0.8333, 0.1667, 0.441], ["Ga", 0.0, 0.5, 0.397], ["Ga", 0.1667, 0.8333, 0.397], ["Ga", 0.0, 0.0, 0.397], ["Ga", 0.1667, 0.3333, 0.397], ["Ga", 0.3333, 0.6667, 0.397], ["Ga", 0.3333, 0.1667, 0.397], ["Ga", 0.5, 0.5, 0.397], ["Ga", 0.6667, 0.8333, 0.397], ["Ga", 0.5, 0.0, 0.397], ["Ga", 0.6667, 0.3333, 0.397], ["Ga", 0.8333, 0.6667, 0.397], ["Ga", 0.8333, 0.1667, 0.397], ["N", 0.1667, 0.6667, 0.3826], ["N", 0.3333, 1.0, 0.3826], ["N", 0.1667, 0.1667, 0.3826], ["N", 0.3333, 0.5, 0.3826], ["N", 0.5, 0.8333, 0.3826], ["N", 0.5, 0.3333, 0.3826], ["N", 0.6667, 0.6667, 0.3826], ["N", 0.8333, 1.0, 0.3826], ["N", 0.6667, 0.1667, 0.3826], ["N", 0.8333, 0.5, 0.3826], ["N", 0.0, 0.8333, 0.3826], ["N", 1.0, 0.3333, 0.3826], ["H", 0.3333, 1.0, 0.3597], ["H", 0.1667, 0.1667, 0.3597], ["H", 0.3333, 0.5, 0.3597], ["H", 0.5, 0.8333, 0.3597], ["H", 0.6667, 0.6667, 0.3597], ["H", 0.6667, 0.1667, 0.3597], ["H", 0.8333, 0.5, 0.3597], ["H", 0.0, 0.8333, 0.3597], ["H", 1.0, 0.3333, 0.3597], ["Ga", 0.9978, 0.4971, 0.0009], ["Ga", 0.1615, 0.8314, 0.0003], ["Ga", 0.9939, 0.0011, 0.0005], ["Ga", 0.1607, 0.3332, 0.0], ["Ga", 0.3334, 0.6684, 0.9989], ["Ga", 0.319, 0.1581, 0.999], ["Ga", 0.4918, 0.4942, 0.0002], ["Ga", 0.6611, 0.8293, 0.9995], ["Ga", 0.4976, 0.0083, 0.0016], ["Ga", 0.6603, 0.3362, 0.9999], ["Ga", 0.8322, 0.6667, 0.9998], ["Ga", 0.8292, 0.1651, 0.9996], ["N", 0.1663, 0.6666, 0.0137], ["N", 0.3253, 0.9979, 0.0153], ["N", 0.1592, 0.1665, 0.0151], ["N", 0.3299, 0.5019, 0.0141], ["N", 0.4985, 0.8376, 0.0136], ["N", 0.4895, 0.3264, 0.0137], ["N", 0.6611, 0.6623, 0.0135], ["N", 0.8256, 0.9956, 0.0146], ["N", 0.6664, 0.1729, 0.0143], ["N", 0.8294, 0.4984, 0.0148], ["N", 0.9973, 0.8346, 0.0143], ["N", 0.9949, 0.3299, 0.0148], ["Ga", 0.1671, 0.667, 0.058], ["Ga", 0.3319, 0.0, 0.0586], ["Ga", 0.1658, 0.1667, 0.0583], ["Ga", 0.3327, 0.5003, 0.0581], ["Ga", 0.5001, 0.8339, 0.0579], ["Ga", 0.4983, 0.3318, 0.058], ["Ga", 0.6663, 0.6662, 0.0578], ["Ga", 0.8324, 0.9994, 0.0582], ["Ga", 0.6675, 0.1682, 0.0582], ["Ga", 0.8327, 0.4996, 0.0583], ["Ga", 0.9999, 0.8337, 0.0582], ["Ga", 0.9994, 0.3325, 0.0583], ["N", 0.0, 0.5, 0.0727], ["N", 0.1667, 0.8333, 0.0727], ["N", 0.0, 0.0, 0.0727], ["N", 0.1667, 0.3333, 0.0727], ["N", 0.3333, 0.6667, 0.0727], ["N", 0.3333, 0.1667, 0.0727], ["N", 0.5, 0.5, 0.0727], ["N", 0.6667, 0.8333, 0.0727], ["N", 0.5, 0.0, 0.0727], ["N", 0.6667, 0.3333, 0.0727], ["N", 0.8333, 0.6667, 0.0727], ["N", 0.8333, 0.1667, 0.0727], ["Ga", 0.0, 0.5, 0.1167], ["Ga", 0.1667, 0.8333, 0.1167], ["Ga", 0.0, 0.0, 0.1167], ["Ga", 0.1667, 0.3333, 0.1167], ["Ga", 0.3333, 0.6667, 0.1167], ["Ga", 0.3333, 0.1667, 0.1167], ["Ga", 0.5, 0.5, 0.1167], ["Ga", 0.6667, 0.8333, 0.1167], ["Ga", 0.5, 0.0, 0.1167], ["Ga", 0.6667, 0.3333, 0.1167], ["Ga", 0.8333, 0.6667, 0.1167], ["Ga", 0.8333, 0.1667, 0.1167], ["N", 0.1667, 0.6667, 0.1311], ["N", 0.3333, 1.0, 0.1311], ["N", 0.1667, 0.1667, 0.1311], ["N", 0.3333, 0.5, 0.1311], ["N", 0.5, 0.8333, 0.1311], ["N", 0.5, 0.3333, 0.1311], ["N", 0.6667, 0.6667, 0.1311], ["N", 0.8333, 1.0, 0.1311], ["N", 0.6667, 0.1667, 0.1311], ["N", 0.8333, 0.5, 0.1311], ["N", 0.0, 0.8333, 0.1311], ["N", 1.0, 0.3333, 0.1311], ["Ga", 0.1667, 0.6667, 0.1751], ["Ga", 0.3333, 1.0, 0.1751], ["Ga", 0.1667, 0.1667, 0.1751], ["Ga", 0.3333, 0.5, 0.1751], ["Ga", 0.5, 0.8333, 0.1751], ["Ga", 0.5, 0.3333, 0.1751], ["Ga", 0.6667, 0.6667, 0.1751], ["Ga", 0.8333, 1.0, 0.1751], ["Ga", 0.6667, 0.1667, 0.1751], ["Ga", 0.8333, 0.5, 0.1751], ["Ga", 0.0, 0.8333, 0.1751], ["Ga", 1.0, 0.3333, 0.1751], ["N", 0.0, 0.5, 0.1895], ["N", 0.1667, 0.8333, 0.1895], ["N", 0.0, 0.0, 0.1895], ["N", 0.1667, 0.3333, 0.1895], ["N", 0.3333, 0.6667, 0.1895], ["N", 0.3333, 0.1667, 0.1895], ["N", 0.5, 0.5, 0.1895], ["N", 0.6667, 0.8333, 0.1895], ["N", 0.5, 0.0, 0.1895], ["N", 0.6667, 0.3333, 0.1895], ["N", 0.8333, 0.6667, 0.1895], ["N", 0.8333, 0.1667, 0.1895], ["Ga", 0.0, 0.5, 0.2334], ["Ga", 0.1667, 0.8333, 0.2334], ["Ga", 0.0, 0.0, 0.2334], ["Ga", 0.1667, 0.3333, 0.2334], ["Ga", 0.3333, 0.6667, 0.2334], ["Ga", 0.3333, 0.1667, 0.2334], ["Ga", 0.5, 0.5, 0.2334], ["Ga", 0.6667, 0.8333, 0.2334], ["Ga", 0.5, 0.0, 0.2334], ["Ga", 0.6667, 0.3333, 0.2334], ["Ga", 0.8333, 0.6667, 0.2334], ["Ga", 0.8333, 0.1667, 0.2334], ["N", 0.1667, 0.6667, 0.2478], ["N", 0.3333, 1.0, 0.2478], ["N", 0.1667, 0.1667, 0.2478], ["N", 0.3333, 0.5, 0.2478], ["N", 0.5, 0.8333, 0.2478], ["N", 0.5, 0.3333, 0.2478], ["N", 0.6667, 0.6667, 0.2478], ["N", 0.8333, 1.0, 0.2478], ["N", 0.6667, 0.1667, 0.2478], ["N", 0.8333, 0.5, 0.2478], ["N", 0.0, 0.8333, 0.2478], ["N", 1.0, 0.3333, 0.2478], ["H", 0.3333, 1.0, 0.2707], ["H", 0.1667, 0.1667, 0.2707], ["H", 0.3333, 0.5, 0.2707], ["H", 0.5, 0.8333, 0.2707], ["H", 0.6667, 0.6667, 0.2707], ["H", 0.6667, 0.1667, 0.2707], ["H", 0.8333, 0.5, 0.2707], ["H", 0.0, 0.8333, 0.2707], ["H", 1.0, 0.3333, 0.2707], ["O", 0.6383, 0.8284, 0.7811], ["O", 0.9255, 0.6784, 0.8459], ["O", 0.0853, 0.5512, 0.7381], ["Zr", 0.1027, 0.6994, 0.8704], ["Be", 0.7975, 0.2307, 0.8144], ["Zr", 0.4949, 0.425, 0.874], ["O", 0.8372, 0.1912, 0.7285], ["O", 0.7221, 0.5441, 0.8072], ["Zr", 0.4247, 0.1208, 0.7634], ["O", 0.0424, 0.5584, 0.6755], ["O", 0.9228, 0.6187, 0.9003], ["O", 0.1058, 0.7993, 0.783], ["Zr", 0.6394, 0.4413, 0.768], ["Zr", 0.9814, 0.0526, 0.8676], ["O", 0.8897, 0.8753, 0.9074], ["O", 0.3233, 0.4789, 0.7336], ["O", 0.6542, 0.3051, 0.673], ["Zr", 0.8085, 0.3678, 0.8663], ["O", 0.5654, 0.2642, 0.7897], ["O", 0.2636, 0.1403, 0.9587], ["O", 0.3233, 0.0214, 0.9149], ["O", 0.5125, 0.1126, 0.8764], ["O", 0.5272, 0.9918, 0.6709], ["O", 0.5808, 0.6217, 0.8516], ["Zr", 0.1199, 0.436, 0.8333], ["O", 0.7945, 0.1693, 0.7838], ["O", 0.654, 0.809, 0.9565], ["Be", 0.57, 0.4389, 0.9381], ["Zr", 0.754, 0.7335, 0.7021], ["Zr", 0.1843, 0.5149, 0.7029], ["O", 0.5313, 0.4959, 0.6716], ["O", 0.0258, 0.02, 0.6712], ["O", 0.3047, 0.6787, 0.7784], ["Zr", 0.2687, 0.2939, 0.9318], ["O", 0.1663, 0.3395, 0.9592], ["O", 0.4772, 0.0468, 0.9625], ["Zr", 0.2967, 0.0514, 0.8693], ["Zr", 0.3393, 0.791, 0.816], ["Zr", 0.504, 0.8147, 0.6927], ["O", 0.3366, 0.7246, 0.7218], ["O", 0.8507, 0.6555, 0.9597], ["O", 0.4738, 0.3103, 0.9153], ["Zr", 0.0624, 0.9697, 0.7953], ["O", 0.8478, 0.9381, 0.7204], ["Be", 0.0258, 0.7014, 0.6844], ["O", 0.1194, 0.3696, 0.7874], ["O", 0.8489, 0.4769, 0.7668], ["O", 0.6018, 0.9703, 0.7257], ["O", 0.3656, 0.2504, 0.8557], ["O", 0.8062, 0.0492, 0.8906], ["O", 0.3481, 0.1687, 0.6749], ["O", 0.1706, 0.8394, 0.9578], ["O", 0.8318, 0.1563, 0.6713], ["Zr", 0.9834, 0.1501, 0.6989], ["O", 0.3873, 0.9426, 0.7836], ["O", 0.137, 0.1287, 0.9031], ["O", 0.9697, 0.0626, 0.7751], ["Zr", 0.8002, 0.9818, 0.9346], ["O", 0.1573, 0.8404, 0.6674], ["O", 0.1246, 0.6377, 0.8247], ["O", 0.0775, 0.3187, 0.7294], ["O", 0.3209, 0.5907, 0.8427], ["O", 0.6883, 0.4555, 0.8665], ["Zr", 0.4942, 0.6457, 0.928], ["O", 0.59, 0.2329, 0.7291], ["Zr", 0.9546, 0.3596, 0.7619], ["Zr", 0.8574, 0.5038, 0.9379], ["Zr", 0.6715, 0.151, 0.7002], ["Zr", 0.527, 0.3558, 0.6995], ["O", 0.9078, 0.3937, 0.8166], ["O", 0.1108, 0.0239, 0.8382], ["O", 0.3413, 0.648, 0.6699], ["O", 0.0185, 0.4755, 0.8706], ["Zr", 0.6906, 0.7142, 0.8109], ["Zr", 0.2197, 0.2813, 0.7542], ["O", 0.7354, 0.1747, 0.8456], ["O", 0.2471, 0.1245, 0.7784], ["O", 0.5781, 0.7181, 0.7212], ["O", 0.4702, 0.4727, 0.9582], ["Zr", 0.3447, 0.8522, 0.9346], ["O", 0.5221, 0.8448, 0.8395], ["O", 0.8705, 0.6893, 0.6722], ["O", 0.6787, 0.5362, 0.7235], ["O", 0.5561, 0.9796, 0.9173], ["O", 0.4235, 0.3116, 0.7424], ["O", 0.8772, 0.783, 0.7908], ["O", 0.9947, 0.4881, 0.9602], ["O", 0.6703, 0.8102, 0.6698], ["Zr", 0.6117, 0.9946, 0.8726], ["O", 0.3104, 0.9798, 0.7279], ["O", 0.0579, 0.7805, 0.7173], ["O", 0.6507, 0.3642, 0.9569], ["O", 0.9708, 0.9887, 0.9588], ["O", 0.8214, 0.8584, 0.848], ["Zr", 0.1812, 0.9924, 0.697], ["O", 0.8093, 0.1295, 0.9594], ["Zr", 0.4498, 0.6513, 0.7572], ["Zr", 0.206, 0.7759, 0.7466], ["Zr", 0.9363, 0.6207, 0.8026], ["O", 0.2523, 0.7351, 0.9006], ["O", 0.1453, 0.133, 0.7218], ["Zr", 0.8025, 0.7006, 0.8795], ["O", 0.7538, 0.3074, 0.9091], ["O", 0.1356, 0.3359, 0.6738], ["O", 0.0418, 0.2398, 0.8502], ["O", 0.2756, 0.885, 0.8466], ["O", 0.3678, 0.6968, 0.9568], ["O", 0.641, 0.5784, 0.9133], ["O", 0.5292, 0.5543, 0.7815], ["Be", 0.4761, 0.6921, 0.8578], ["Zr", 0.5478, 0.1699, 0.9248], ["O", 0.5317, 0.7596, 0.8918], ["Zr", 0.7705, 0.0041, 0.7576], ["Zr", 0.1008, 0.9491, 0.9306], ["O", 0.3626, 0.4673, 0.9029], ["O", 0.1038, 0.8797, 0.8875]]}, "definitions": "The barrier for holes is the channel's valence edge less the insulator's, and that for electrons is the insulator's conduction edge less the channel's. By our own rule, the glass's valence edge passes over one filled level for every 20 anions, which in oxides usually puts it 0.2 to 0.7 eV under the highest, and with nitrogen can put it further. Its conduction edge passes over up to as many empty levels that are spread over fewer than ten atoms.", "run_times": ["r²SCAN and HSE06 on the channel's crystal (4 atoms): 11 s on 16 vCPUs (Intel Xeon).", "melt, quench and vibrations of the glass with PET-MAD, 6 runs (104 atoms): 882 to 2,017 s each on 4 vCPUs (AMD EPYC, Intel Xeon).", "r²SCAN relaxation of the glass in the DFT code, 6 runs (104 atoms): 118 to 495 s each on 16 vCPUs (AMD EPYC, Intel Xeon).", "levels of the glass in the DFT code, once with HSE06 and twice with dielectric-dependent PBE0, 6 runs (104 atoms): 211 to 685 s each on 16 vCPUs (AMD EPYC, Intel Xeon).", "melt and quench of the insulator on the channel with PET-MAD, 10 runs (284 atoms): 765 to 1,782 s each on 16 vCPUs (AMD EPYC, Intel Xeon).", "r²SCAN relaxation of the stack in the DFT code, 10 runs (374 atoms): 392 to 800 s each on 16 vCPUs (AMD EPYC, Intel Xeon)."]}